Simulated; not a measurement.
{"formula": "LiBaAs", "space_group": "P-6m2", "property": "self-trapping of a carrier as a small polaron", "of": {"carrier": "electron"}, "method": {"name": "r²SCAN+rVV10 supercell at one k-point, searched from several distortions in PBEsol, with the carrier's self-interaction avoided by taking its energy from an orbital of the distorted, neutral cell and its forces from a run with a twentieth of it, and corrected for the cell's size", "program": "VASP 6.6.1, with our DFT code for the permittivities, and pydefect 0.10.1 for the correction", "known_error": "In 34 cases in oxides and halides, of which only three were free holes, it agreed with measurement on whether a carrier traps itself."}, "notes": ["A starting distortion around a single atom was calculated for Ba and Li, and for no other element.", "The remaining notes are on the crystal's structure and ground state.", "A real form can lie above another if it is made at high pressure or temperature. DFT can also misrank two forms, as r²SCAN puts rutile above anatase, and hcp Co above bcc."], "caution": "The crystal's structure or ground state is in some doubt; see the notes after the results.", "values": {"trapping_energy_eV": 0.0}, "structure": {"cell": {"a": 4.506, "c": 4.571}, "sites": [["Li", "1a", 0, 0, 0], ["Ba", "1d", "1/3", "2/3", 0.5], ["As", "1e", "2/3", "1/3", 0]], "relaxed_in": "r²SCAN+rVV10", "starting_structure": "a calculated one from the Materials Project"}, "ground_state": {"method": "r²SCAN+rVV10", "program": "our DFT code", "energy_above_hull_meV_per_atom": 44, "magnetic_order": "none"}, "notes_on_the_results": {"notes": ["The supercell has 48 atoms, and its images lie 11.9 Å apart. In that cell, at one mean-value k-point, away from Γ, VASP relaxed two starting distortions with PBEsol, in which none bound the electron, and then the likeliest of them with r²SCAN+rVV10. In r²SCAN+rVV10, at that k-point, the undistorted cell's lowest empty orbital is 70% on Ba, 20% on Li and 10% on As, counting only what lies within spheres about the atoms, which would miss much of it if it is s-like.", "No self-trapped electron was found. Held on and around one Ba (one with 6 As neighbours), it costs 0.32 eV more than a free electron at the conduction-band bottom, and is on the verge of spreading out. So the trapping energy is given as 0. A large polaron, wider than the cell, isn't ruled out.", "The remaining notes are on the crystal's structure and ground state.", "The crystal lies 44 meV per atom above another structure of this formula, one built by analogy with a form of LiBaP, in space group P6_3/mmc.", "At its size, the gap in r²SCAN+rVV10 is typically 20 to 40% too narrow, by our tests, and can be under half the real one."]}, "run_times": {"this_property": ["Our DFT code, r²SCAN single point, 2 runs (3 atoms): 7 s (5×5×5 k-mesh) and 7 s (8×8×8 k-mesh) on 4 vCPUs (AMD EPYC).", "Our DFT code, r²SCAN single point with band energies, 2 runs (3 atoms, 7×7×7 k-mesh): 7 s (bands at 3 k-points) and 11 s (bands at 133 k-points) on 4 vCPUs (AMD EPYC).", "Our DFT code, r²SCAN DFPT Γ-point phonons, permittivity and Born charges with their ground state (3 atoms, 7×7×7 k-mesh, further k-points of its own for the field's response): 59 s on 4 vCPUs (Intel Xeon).", "pydefect, finite-size charge corrections: 3 s on 4 vCPUs (AMD EPYC)."]}}